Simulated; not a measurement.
{"formula": "Ag3SiSe4", "space_group": "I-42m", "property": "orbital make-up of the electronic states", "method": {"name": "r²SCAN+rVV10, with Löwdin's projections of the states", "program": "our DFT code", "known_error": "In our tests on 61 crystals, our DFT code and VASP agreed within 0.05 eV on a centre and 1 point on a share nine times in ten, but another choice of orbitals often changes a share by 10 to 60% of itself, and typically moves a centre by 0.1 eV, or by 0.3 for an early metal's d and 0.7 for a metal's p."}, "notes": ["Our DFT code projects the states on free atoms' orbitals, made orthogonal by Löwdin's method, and our own script averages over energy, so counts and shares are approximate.", "A shell's centre is the mean energy of the middle 80% of its filled states, over all its element's atoms, and its marks are the means around their 10% and 90% points. Its count includes its share of the bonds, so a formally empty shell has one too.", "Energies are from the Fermi level, and states are counted down to −12 eV, or −17 for Si 3p and Se 4p. A shell may have gaps between its marks, so its centre is a mean and needn't be a level. Weight in a distant band can pull a mark far out, and the centre too.", "Densities of states are of both spins, and are converged to about 5%, except beside narrow peaks and in dips. Those at the Fermi level are averaged over about 0.1 eV, so beside a steep edge they take in its tail.", "The rest of the states lies in shells that aren't named, such as most elements' outer s, or in no orbital, as between the atoms. Most metals' empty p shells aren't projected on, so their neighbours' counts and shares take in part of that weight.", "These states are calculated without spin–orbit coupling, which would split Se 4p."], "values": {"filled_shells": {"Ag 4d": {"electrons_per_atom": 9.8, "centre_eV": -3.56, "lower_mark_eV": -4.6, "upper_mark_eV": -1.7}, "Si 3p": {"electrons_per_atom": 2.3, "centre_eV": null, "lower_mark_eV": null, "upper_mark_eV": -2.0}, "Se 4p": {"electrons_per_atom": 4.7, "centre_eV": -2.95, "lower_mark_eV": -5.5, "upper_mark_eV": -0.5}}, "states_at_the_fermi_level_per_eV_per_atom": 0.96, "mean_states_per_eV_per_atom_in_ranges_from_the_fermi_level": {"−1.5 to 0 eV": 0.72, "−0.3 to 0 eV": 0.71, "0 to 0.3 eV": 0.42, "0 to 1.5 eV": 0.085}, "shares_at_the_fermi_level_percent": {"Se 4p": 72, "Ag 4d": 24, "Si 3p": 1, "the rest": 3}, "states_at_the_fermi_level_per_eV_per_atom_of_its_element": {"Ag 4d": 0.61, "Si 3p": 0.051, "Se 4p": 1.38}}, "structure": {"cell": {"a": 5.848, "c": 11.513}, "sites": [["Ag", "2a", 0, 0, 0], ["Ag", "4d", 0, 0.5, 0.25], ["Si", "2b", 0, 0, 0.5], ["Se", "8i", 0.2249, 0.2249, 0.3855]], "relaxed_in": "r²SCAN+rVV10", "starting_structure": "a calculated one from the Alexandria database"}, "ground_state": {"method": "r²SCAN+rVV10", "program": "our DFT code", "energy_above_hull_meV_per_atom": 54, "magnetic_order": "none"}, "notes_on_the_results": {"notes": ["Part of Si 3p lies far down, among the s bands, which pull its lower mark down to −13.2 eV, and can pull its centre too, which comes out at −6.29 eV, so neither is given as a value.", "Within 1.5 eV of the Fermi level the density of states, per eV and atom and averaged over about 0.1 eV, is highest (1.02) at −0.90 eV. It stays above half of that from −2.43 to −0.53 eV, which reaches beyond those 1.5 eV. Unaveraged, it is under 0.002, as in a gap or a very light band, from about +0.23 to +1.63 eV."]}, "run_times": {"this_property": ["Our DFT code, r²SCAN+rVV10 single point with density of states (8 atoms, 7×7×7 k-mesh, 13×13×13 k-mesh for the density of states): 31 s on 16 vCPUs (AMD EPYC)."]}}